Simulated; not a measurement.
{"series": "A free film of Hf0.5Zr0.5O2, 6 layers of cations thick, with 4 in each, at its crystal's own lattice, doped with 1 × (2 Sm for Hf and 1 O vacancy) in the cell", "what_changes": "the phase and its face", "about": "These values are gathered from the members' own records, and the series may have further members that aren't given here. A pair of members is compared in the methods that have both. The methods disagree on it if two put it in opposite orders, each by more than any stated margin, and it's otherwise too close to tell if one is within that margin. Signs are counted likewise. A percentage is null where the mean size is within the margin. Agreement between methods doesn't show that they're right.", "quantities": [{"quantity": "the segregation energy from the middle to the top layer, in eV for each atom of the first-named dopant", "methods_and_checks": ["Single points, in VASP unless another code is named, on r²SCAN+rVV10 structures that the learned potential PET-MAD searched, at 0 K with static nuclei. One-shot HSE06 is HSE06's energy and levels on r²SCAN+rVV10's orbitals, without self-consistency. Each member is in the lowest form that was found to keep its phase and its dopants' depth, and their sites in those needn't be alike. r²SCAN+rVV10's segregation energies, against 4 estimated from annealed surfaces (Y in ZrO2 and Al2O3, Ca in MgO and Mg in Al2O3): 143% off on average (our mark is 50%), and 3 are too large in size; 4 of 4 have the right sign. This missed our marks. Their trends across dopants, and the solution energies, are unchecked. A search with twice the effort, from another seed, found a lower form, by over 0.05 eV a cell, in 3 of 35 of the dopants' depths that keep their phase. The largest gain was 1.05 eV a cell, or 70% of their mean solution energy."], "members": [{"member": "monoclinic (P2₁/c), (-111)", "note": "Its record lists doubts. With the dopants in the second layer, the O vacancy has ended at or partly at the top face, so the values there include its own segregation.", "r²SCAN+rVV10": -1.265, "r²SCAN": -1.247, "PBEsol": -1.182, "LDA": -1.207, "one-shot HSE06": -1.226}, {"member": "monoclinic (P2₁/c), (001)", "note": "Its record lists doubts. With the dopants in the middle, the bonds of a face's layer change by 0.31 Å, though the film passes our mark, so the values that count from it include that rearrangement.", "r²SCAN+rVV10": -0.831, "r²SCAN": -0.795, "PBEsol": -0.834, "LDA": -0.94, "one-shot HSE06": -0.823}, {"member": "polar orthorhombic (Pca2₁), (001), with 2 × (OH⁻ added on the polarisation's positive face and H⁺ added on its negative one)", "note": "Its record lists doubts. With the dopants in the middle, the bonds of a face's layer change by 0.48 Å, though the film passes our mark, so the values that count from it include that rearrangement. Its top is the polarisation's negative face.", "r²SCAN+rVV10": -0.496, "r²SCAN": -0.438, "PBEsol": -0.4, "LDA": -0.459, "one-shot HSE06": -0.392}, {"member": "polar orthorhombic (Pca2₁), (100)", "note": "Its record lists doubts. With the dopants in the middle, the bonds of a face's layer change by 0.36 Å, though the film passes our mark, so the values that count from it include that rearrangement.", "r²SCAN+rVV10": -0.782, "r²SCAN": -0.715, "PBEsol": -0.667, "LDA": -0.738, "one-shot HSE06": -0.634}, {"member": "tetragonal (P4₂/nmc), (101)", "note": "Its record lists doubts. With the dopants in the middle, the bonds of a face's layer change by 0.37 Å, though the film passes our mark, so the values that count from it include that rearrangement.", "r²SCAN+rVV10": -0.865, "r²SCAN": -0.839, "PBEsol": -0.744, "LDA": -0.775, "one-shot HSE06": -0.817}], "agreement": {"margin": 0.03, "all methods": {"on_each_member's_sign": {"agree": 5, "disagree": 0}, "on_each_pair's_order": {"agree": 9, "disagree": 1}}, "r²SCAN against r²SCAN+rVV10": {"on_each_member's_sign": {"agree": 5, "disagree": 0}, "on_each_pair's_order": {"agree": 10, "disagree": 0}, "mean_difference": 0.041, "mean_absolute_difference_as_percent_of_the_mean_size": 4.8, "mean_absolute_difference_in_changes_between_members_as_percent_of_their_mean_size": 8.0}, "PBEsol against r²SCAN+rVV10": {"on_each_member's_sign": {"agree": 5, "disagree": 0}, "on_each_pair's_order": {"agree": 9, "disagree": 1}, "mean_difference": 0.0824, "mean_absolute_difference_as_percent_of_the_mean_size": 9.9, "mean_absolute_difference_in_changes_between_members_as_percent_of_their_mean_size": 17.3}, "LDA against r²SCAN+rVV10": {"on_each_member's_sign": {"agree": 5, "disagree": 0}, "on_each_pair's_order": {"agree": 9, "disagree": 1}, "mean_difference": 0.024, "mean_absolute_difference_as_percent_of_the_mean_size": 8.0, "mean_absolute_difference_in_changes_between_members_as_percent_of_their_mean_size": 25.8}, "one-shot HSE06 against r²SCAN+rVV10": {"on_each_member's_sign": {"agree": 5, "disagree": 0}, "on_each_pair's_order": {"agree": 9, "disagree": 0, "too_close_to_tell": 1}, "mean_difference": 0.0694, "mean_absolute_difference_as_percent_of_the_mean_size": 8.2, "mean_absolute_difference_in_changes_between_members_as_percent_of_their_mean_size": 21.3}}}, {"quantity": "the segregation energy from the middle to the second layer, in eV for each atom of the first-named dopant", "methods_and_checks": ["Single points, in VASP unless another code is named, on r²SCAN+rVV10 structures that the learned potential PET-MAD searched, at 0 K with static nuclei. One-shot HSE06 is HSE06's energy and levels on r²SCAN+rVV10's orbitals, without self-consistency. Each member is in the lowest form that was found to keep its phase and its dopants' depth, and their sites in those needn't be alike. r²SCAN+rVV10's segregation energies, against 4 estimated from annealed surfaces (Y in ZrO2 and Al2O3, Ca in MgO and Mg in Al2O3): 143% off on average (our mark is 50%), and 3 are too large in size; 4 of 4 have the right sign. This missed our marks. Their trends across dopants, and the solution energies, are unchecked. A search with twice the effort, from another seed, found a lower form, by over 0.05 eV a cell, in 3 of 35 of the dopants' depths that keep their phase. The largest gain was 1.05 eV a cell, or 70% of their mean solution energy."], "members": [{"member": "monoclinic (P2₁/c), (-111)", "note": "Its record lists doubts. With the dopants in the second layer, the O vacancy has ended at or partly at the top face, so the values there include its own segregation.", "r²SCAN+rVV10": -0.53, "r²SCAN": -0.486, "PBEsol": -0.499, "LDA": -0.601, "one-shot HSE06": -0.492}, {"member": "monoclinic (P2₁/c), (001)", "note": "Its record lists doubts. With the dopants in the middle, the bonds of a face's layer change by 0.31 Å, though the film passes our mark, so the values that count from it include that rearrangement.", "r²SCAN+rVV10": -0.692, "r²SCAN": -0.719, "PBEsol": -0.779, "LDA": -0.786, "one-shot HSE06": -0.83}, {"member": "polar orthorhombic (Pca2₁), (100)", "note": "Its record lists doubts. With the dopants in the middle, the bonds of a face's layer change by 0.36 Å, though the film passes our mark, so the values that count from it include that rearrangement.", "r²SCAN+rVV10": -0.65, "r²SCAN": -0.658, "PBEsol": -0.689, "LDA": -0.664, "one-shot HSE06": -0.683}, {"member": "tetragonal (P4₂/nmc), (101)", "note": "Its record lists doubts. With the dopants in the middle, the bonds of a face's layer change by 0.37 Å, though the film passes our mark, so the values that count from it include that rearrangement.", "r²SCAN+rVV10": -0.517, "r²SCAN": -0.522, "PBEsol": -0.482, "LDA": -0.478, "one-shot HSE06": -0.523}], "agreement": {"margin": 0.03, "all methods": {"on_each_member's_sign": {"agree": 4, "disagree": 0}, "on_each_pair's_order": {"agree": 5, "disagree": 1}}, "r²SCAN against r²SCAN+rVV10": {"on_each_member's_sign": {"agree": 4, "disagree": 0}, "on_each_pair's_order": {"agree": 5, "disagree": 0, "too_close_to_tell": 1}, "mean_difference": 0.001, "mean_absolute_difference_as_percent_of_the_mean_size": 3.5, "mean_absolute_difference_in_changes_between_members_as_percent_of_their_mean_size": 33.5}, "PBEsol against r²SCAN+rVV10": {"on_each_member's_sign": {"agree": 4, "disagree": 0}, "on_each_pair's_order": {"agree": 5, "disagree": 0, "too_close_to_tell": 1}, "mean_difference": -0.015, "mean_absolute_difference_as_percent_of_the_mean_size": 8.0, "mean_absolute_difference_in_changes_between_members_as_percent_of_their_mean_size": 67.6}, "LDA against r²SCAN+rVV10": {"on_each_member's_sign": {"agree": 4, "disagree": 0}, "on_each_pair's_order": {"agree": 5, "disagree": 0, "too_close_to_tell": 1}, "mean_difference": -0.035, "mean_absolute_difference_as_percent_of_the_mean_size": 9.1, "mean_absolute_difference_in_changes_between_members_as_percent_of_their_mean_size": 70.7}, "one-shot HSE06 against r²SCAN+rVV10": {"on_each_member's_sign": {"agree": 4, "disagree": 0}, "on_each_pair's_order": {"agree": 5, "disagree": 0, "too_close_to_tell": 1}, "mean_difference": -0.0348, "mean_absolute_difference_as_percent_of_the_mean_size": 9.0, "mean_absolute_difference_in_changes_between_members_as_percent_of_their_mean_size": 86.0}}}, {"quantity": "the segregation energy from the second to the top layer, in eV for each atom of the first-named dopant", "methods_and_checks": ["Single points, in VASP unless another code is named, on r²SCAN+rVV10 structures that the learned potential PET-MAD searched, at 0 K with static nuclei. One-shot HSE06 is HSE06's energy and levels on r²SCAN+rVV10's orbitals, without self-consistency. Each member is in the lowest form that was found to keep its phase and its dopants' depth, and their sites in those needn't be alike. r²SCAN+rVV10's segregation energies, against 4 estimated from annealed surfaces (Y in ZrO2 and Al2O3, Ca in MgO and Mg in Al2O3): 143% off on average (our mark is 50%), and 3 are too large in size; 4 of 4 have the right sign. This missed our marks. Their trends across dopants, and the solution energies, are unchecked. A search with twice the effort, from another seed, found a lower form, by over 0.05 eV a cell, in 3 of 35 of the dopants' depths that keep their phase. The largest gain was 1.05 eV a cell, or 70% of their mean solution energy."], "members": [{"member": "monoclinic (P2₁/c), (-111)", "note": "Its record lists doubts. With the dopants in the second layer, the O vacancy has ended at or partly at the top face, so the values there include its own segregation.", "r²SCAN+rVV10": -0.735, "r²SCAN": -0.761, "PBEsol": -0.683, "LDA": -0.606, "one-shot HSE06": -0.734}, {"member": "monoclinic (P2₁/c), (001)", "note": "Its record lists doubts. With the dopants in the middle, the bonds of a face's layer change by 0.31 Å, though the film passes our mark, so the values that count from it include that rearrangement.", "r²SCAN+rVV10": -0.139, "r²SCAN": -0.076, "PBEsol": -0.054, "LDA": -0.154, "one-shot HSE06": 0.007}, {"member": "polar orthorhombic (Pca2₁), (100)", "note": "Its record lists doubts. With the dopants in the middle, the bonds of a face's layer change by 0.36 Å, though the film passes our mark, so the values that count from it include that rearrangement.", "r²SCAN+rVV10": -0.132, "r²SCAN": -0.057, "PBEsol": 0.022, "LDA": -0.075, "one-shot HSE06": 0.048}, {"member": "tetragonal (P4₂/nmc), (101)", "note": "Its record lists doubts. With the dopants in the middle, the bonds of a face's layer change by 0.37 Å, though the film passes our mark, so the values that count from it include that rearrangement.", "r²SCAN+rVV10": -0.347, "r²SCAN": -0.316, "PBEsol": -0.262, "LDA": -0.297, "one-shot HSE06": -0.294}], "agreement": {"margin": 0.03, "all methods": {"on_each_member's_sign": {"agree": 2, "disagree": 1, "too_close_to_tell": 1}, "on_each_pair's_order": {"agree": 5, "disagree": 0, "too_close_to_tell": 1}}, "r²SCAN against r²SCAN+rVV10": {"on_each_member's_sign": {"agree": 4, "disagree": 0}, "on_each_pair's_order": {"agree": 5, "disagree": 0, "too_close_to_tell": 1}, "mean_difference": 0.0357, "mean_absolute_difference_as_percent_of_the_mean_size": 14.4, "mean_absolute_difference_in_changes_between_members_as_percent_of_their_mean_size": 16.6}, "PBEsol against r²SCAN+rVV10": {"on_each_member's_sign": {"agree": 3, "disagree": 0, "too_close_to_tell": 1}, "on_each_pair's_order": {"agree": 5, "disagree": 0, "too_close_to_tell": 1}, "mean_difference": 0.094, "mean_absolute_difference_as_percent_of_the_mean_size": 27.8, "mean_absolute_difference_in_changes_between_members_as_percent_of_their_mean_size": 15.2}, "LDA against r²SCAN+rVV10": {"on_each_member's_sign": {"agree": 4, "disagree": 0}, "on_each_pair's_order": {"agree": 5, "disagree": 0, "too_close_to_tell": 1}, "mean_difference": 0.0553, "mean_absolute_difference_as_percent_of_the_mean_size": 18.6, "mean_absolute_difference_in_changes_between_members_as_percent_of_their_mean_size": 21.8}, "one-shot HSE06 against r²SCAN+rVV10": {"on_each_member's_sign": {"agree": 2, "disagree": 1, "too_close_to_tell": 1}, "on_each_pair's_order": {"agree": 5, "disagree": 0, "too_close_to_tell": 1}, "mean_difference": 0.095, "mean_absolute_difference_as_percent_of_the_mean_size": 28.1, "mean_absolute_difference_in_changes_between_members_as_percent_of_their_mean_size": 31.2}}}, {"quantity": "the solution energy in the middle, against the dopants' and the host's own compounds, in eV for each atom of the first-named dopant", "methods_and_checks": ["Single points, in VASP unless another code is named, on r²SCAN+rVV10 structures that the learned potential PET-MAD searched, at 0 K with static nuclei. One-shot HSE06 is HSE06's energy and levels on r²SCAN+rVV10's orbitals, without self-consistency. Each member is in the lowest form that was found to keep its phase and its dopants' depth, and their sites in those needn't be alike. r²SCAN+rVV10's segregation energies, against 4 estimated from annealed surfaces (Y in ZrO2 and Al2O3, Ca in MgO and Mg in Al2O3): 143% off on average (our mark is 50%), and 3 are too large in size; 4 of 4 have the right sign. This missed our marks. Their trends across dopants, and the solution energies, are unchecked. A search with twice the effort, from another seed, found a lower form, by over 0.05 eV a cell, in 3 of 35 of the dopants' depths that keep their phase. The largest gain was 1.05 eV a cell, or 70% of their mean solution energy."], "members": [{"member": "monoclinic (P2₁/c), (-111)", "note": "Its record lists doubts. With the dopants in the second layer, the O vacancy has ended at or partly at the top face, so the values there include its own segregation.", "r²SCAN+rVV10": 0.788, "r²SCAN": 0.821, "PBEsol": 0.739, "LDA": 0.666, "one-shot HSE06": 0.78}, {"member": "monoclinic (P2₁/c), (001)", "note": "Its record lists doubts. With the dopants in the middle, the bonds of a face's layer change by 0.31 Å, though the film passes our mark, so the values that count from it include that rearrangement.", "r²SCAN+rVV10": 0.423, "r²SCAN": 0.488, "PBEsol": 0.465, "LDA": 0.391, "one-shot HSE06": 0.557}, {"member": "polar orthorhombic (Pca2₁), (001), with 2 × (OH⁻ added on the polarisation's positive face and H⁺ added on its negative one)", "note": "Its record lists doubts. With the dopants in the middle, the bonds of a face's layer change by 0.48 Å, though the film passes our mark, so the values that count from it include that rearrangement. Its top is the polarisation's negative face.", "r²SCAN+rVV10": -0.042, "r²SCAN": -0.048, "PBEsol": -0.109, "LDA": -0.153, "one-shot HSE06": -0.098}, {"member": "polar orthorhombic (Pca2₁), (100)", "note": "Its record lists doubts. With the dopants in the middle, the bonds of a face's layer change by 0.36 Å, though the film passes our mark, so the values that count from it include that rearrangement.", "r²SCAN+rVV10": 0.727, "r²SCAN": 0.748, "PBEsol": 0.618, "LDA": 0.513, "one-shot HSE06": 0.687}, {"member": "tetragonal (P4₂/nmc), (101)", "note": "Its record lists doubts. With the dopants in the middle, the bonds of a face's layer change by 0.37 Å, though the film passes our mark, so the values that count from it include that rearrangement.", "r²SCAN+rVV10": -0.188, "r²SCAN": -0.189, "PBEsol": -0.235, "LDA": -0.289, "one-shot HSE06": -0.226}], "agreement": {"margin": 0.03, "all methods": {"on_each_member's_sign": {"agree": 5, "disagree": 0}, "on_each_pair's_order": {"agree": 10, "disagree": 0}}, "r²SCAN against r²SCAN+rVV10": {"on_each_member's_sign": {"agree": 5, "disagree": 0}, "on_each_pair's_order": {"agree": 10, "disagree": 0}, "mean_difference": 0.0224, "mean_absolute_difference_as_percent_of_the_mean_size": 5.8, "mean_absolute_difference_in_changes_between_members_as_percent_of_their_mean_size": 6.5}, "PBEsol against r²SCAN+rVV10": {"on_each_member's_sign": {"agree": 5, "disagree": 0}, "on_each_pair's_order": {"agree": 10, "disagree": 0}, "mean_difference": -0.046, "mean_absolute_difference_as_percent_of_the_mean_size": 14.5, "mean_absolute_difference_in_changes_between_members_as_percent_of_their_mean_size": 11.8}, "LDA against r²SCAN+rVV10": {"on_each_member's_sign": {"agree": 5, "disagree": 0}, "on_each_pair's_order": {"agree": 10, "disagree": 0}, "mean_difference": -0.116, "mean_absolute_difference_as_percent_of_the_mean_size": 26.8, "mean_absolute_difference_in_changes_between_members_as_percent_of_their_mean_size": 14.1}, "one-shot HSE06 against r²SCAN+rVV10": {"on_each_member's_sign": {"agree": 5, "disagree": 0}, "on_each_pair's_order": {"agree": 10, "disagree": 0}, "mean_difference": -0.0016, "mean_absolute_difference_as_percent_of_the_mean_size": 12.7, "mean_absolute_difference_in_changes_between_members_as_percent_of_their_mean_size": 15.1}}}, {"quantity": "the solution energy in the top layer, against the dopants' and the host's own compounds, in eV for each atom of the first-named dopant", "methods_and_checks": ["Single points, in VASP unless another code is named, on r²SCAN+rVV10 structures that the learned potential PET-MAD searched, at 0 K with static nuclei. One-shot HSE06 is HSE06's energy and levels on r²SCAN+rVV10's orbitals, without self-consistency. Each member is in the lowest form that was found to keep its phase and its dopants' depth, and their sites in those needn't be alike. r²SCAN+rVV10's segregation energies, against 4 estimated from annealed surfaces (Y in ZrO2 and Al2O3, Ca in MgO and Mg in Al2O3): 143% off on average (our mark is 50%), and 3 are too large in size; 4 of 4 have the right sign. This missed our marks. Their trends across dopants, and the solution energies, are unchecked. A search with twice the effort, from another seed, found a lower form, by over 0.05 eV a cell, in 3 of 35 of the dopants' depths that keep their phase. The largest gain was 1.05 eV a cell, or 70% of their mean solution energy."], "members": [{"member": "monoclinic (P2₁/c), (-111)", "note": "Its record lists doubts. With the dopants in the second layer, the O vacancy has ended at or partly at the top face, so the values there include its own segregation.", "r²SCAN+rVV10": -0.476, "r²SCAN": -0.425, "PBEsol": -0.443, "LDA": -0.541, "one-shot HSE06": -0.446}, {"member": "monoclinic (P2₁/c), (001)", "note": "Its record lists doubts. With the dopants in the middle, the bonds of a face's layer change by 0.31 Å, though the film passes our mark, so the values that count from it include that rearrangement.", "r²SCAN+rVV10": -0.408, "r²SCAN": -0.306, "PBEsol": -0.369, "LDA": -0.549, "one-shot HSE06": -0.266}, {"member": "polar orthorhombic (Pca2₁), (001), with 2 × (OH⁻ added on the polarisation's positive face and H⁺ added on its negative one)", "note": "Its record lists doubts. With the dopants in the middle, the bonds of a face's layer change by 0.48 Å, though the film passes our mark, so the values that count from it include that rearrangement. Its top is the polarisation's negative face.", "r²SCAN+rVV10": -0.538, "r²SCAN": -0.485, "PBEsol": -0.509, "LDA": -0.612, "one-shot HSE06": -0.489}, {"member": "polar orthorhombic (Pca2₁), (100)", "note": "Its record lists doubts. With the dopants in the middle, the bonds of a face's layer change by 0.36 Å, though the film passes our mark, so the values that count from it include that rearrangement.", "r²SCAN+rVV10": -0.054, "r²SCAN": 0.033, "PBEsol": -0.049, "LDA": -0.225, "one-shot HSE06": 0.052}, {"member": "tetragonal (P4₂/nmc), (101)", "note": "Its record lists doubts. With the dopants in the middle, the bonds of a face's layer change by 0.37 Å, though the film passes our mark, so the values that count from it include that rearrangement.", "r²SCAN+rVV10": -1.052, "r²SCAN": -1.027, "PBEsol": -0.978, "LDA": -1.063, "one-shot HSE06": -1.043}], "agreement": {"margin": 0.03, "all methods": {"on_each_member's_sign": {"agree": 4, "disagree": 1}, "on_each_pair's_order": {"agree": 9, "disagree": 0, "too_close_to_tell": 1}}, "r²SCAN against r²SCAN+rVV10": {"on_each_member's_sign": {"agree": 4, "disagree": 1}, "on_each_pair's_order": {"agree": 10, "disagree": 0}, "mean_difference": 0.0636, "mean_absolute_difference_as_percent_of_the_mean_size": 12.6, "mean_absolute_difference_in_changes_between_members_as_percent_of_their_mean_size": 8.9}, "PBEsol against r²SCAN+rVV10": {"on_each_member's_sign": {"agree": 5, "disagree": 0}, "on_each_pair's_order": {"agree": 10, "disagree": 0}, "mean_difference": 0.036, "mean_absolute_difference_as_percent_of_the_mean_size": 7.1, "mean_absolute_difference_in_changes_between_members_as_percent_of_their_mean_size": 7.0}, "LDA against r²SCAN+rVV10": {"on_each_member's_sign": {"agree": 5, "disagree": 0}, "on_each_pair's_order": {"agree": 9, "disagree": 0, "too_close_to_tell": 1}, "mean_difference": -0.0924, "mean_absolute_difference_as_percent_of_the_mean_size": 18.3, "mean_absolute_difference_in_changes_between_members_as_percent_of_their_mean_size": 18.6}, "one-shot HSE06 against r²SCAN+rVV10": {"on_each_member's_sign": {"agree": 4, "disagree": 1}, "on_each_pair's_order": {"agree": 10, "disagree": 0}, "mean_difference": 0.0672, "mean_absolute_difference_as_percent_of_the_mean_size": 13.3, "mean_absolute_difference_in_changes_between_members_as_percent_of_their_mean_size": 16.1}}}, {"quantity": "the change in the top's vacuum level over the bottom's, with the dopants in the top layer, in eV", "methods_and_checks": [{"for": ["monoclinic (P2₁/c), (-111)", "monoclinic (P2₁/c), (001)", "polar orthorhombic (Pca2₁), (100)", "tetragonal (P4₂/nmc), (101)"], "about": "Single points, in VASP unless another code is named, on r²SCAN+rVV10 structures that the learned potential PET-MAD searched, at 0 K with static nuclei. One-shot HSE06 is HSE06's energy and levels on r²SCAN+rVV10's orbitals, without self-consistency. Each member is in the lowest form that was found to keep its phase and its dopants' depth, and their sites in those needn't be alike. It hasn't been checked against measurements. A search with twice the effort, from another seed, found a lower form, by over 0.05 eV a cell, in 3 of 35 of the dopants' depths that keep their phase. The largest gain was 1.05 eV a cell, or 70% of their mean solution energy. A doped film often has several nearly tied forms, and which is lowest can change the vacuum's step by 1 eV, or as much as its whole size."}, {"for": ["polar orthorhombic (Pca2₁), (001), with 2 × (OH⁻ added on the polarisation's positive face and H⁺ added on its negative one)"], "about": "Single points, in VASP unless another code is named, on r²SCAN+rVV10 structures that the learned potential PET-MAD searched, at 0 K with static nuclei. One-shot HSE06 is HSE06's energy and levels on r²SCAN+rVV10's orbitals, without self-consistency. Each member is in the lowest form that was found to keep its phase and its dopants' depth, and their sites in those needn't be alike. It hasn't been checked against measurements. A search with twice the effort, from another seed, found a lower form, by over 0.05 eV a cell, in 3 of 35 of the dopants' depths that keep their phase. The largest gain was 1.05 eV a cell, or 70% of their mean solution energy. With hydrogen on the faces, the levels depend on which of several nearly tied arrangements is lowest. In 33 of our first 94 watered films with several forms, those within 0.1 eV of each other differed by over 0.5 eV in the vacuum's step, and by up to 1.9 eV, or 30% of an ionisation energy. A doped film often has several nearly tied forms, and which is lowest can change the vacuum's step by 1 eV, or as much as its whole size."}], "members": [{"member": "monoclinic (P2₁/c), (-111)", "note": "Its record lists doubts. With the dopants in the second layer, the O vacancy has ended at or partly at the top face, so the values there include its own segregation.", "r²SCAN+rVV10": -1.25, "r²SCAN": -1.25, "PBEsol": -1.21, "LDA": -1.21}, {"member": "monoclinic (P2₁/c), (001)", "note": "Its record lists doubts. With the dopants in the middle, the bonds of a face's layer change by 0.31 Å, though the film passes our mark, so the values that count from it include that rearrangement. "}, {"member": "polar orthorhombic (Pca2₁), (001), with 2 × (OH⁻ added on the polarisation's positive face and H⁺ added on its negative one)", "note": "Its record lists doubts. With the dopants in the middle, the bonds of a face's layer change by 0.48 Å, though the film passes our mark, so the values that count from it include that rearrangement. Its top is the polarisation's negative face.", "r²SCAN+rVV10": 0.73, "r²SCAN": 0.73, "PBEsol": 0.71, "LDA": 0.73}, {"member": "polar orthorhombic (Pca2₁), (100)", "note": "Its record lists doubts. With the dopants in the middle, the bonds of a face's layer change by 0.36 Å, though the film passes our mark, so the values that count from it include that rearrangement.", "r²SCAN+rVV10": -1.35, "r²SCAN": -1.36, "PBEsol": -1.29, "LDA": -1.28}, {"member": "tetragonal (P4₂/nmc), (101)", "note": "Its record lists doubts. With the dopants in the middle, the bonds of a face's layer change by 0.37 Å, though the film passes our mark, so the values that count from it include that rearrangement.", "r²SCAN+rVV10": -0.2, "r²SCAN": -0.2, "PBEsol": -0.22, "LDA": -0.23}]}]}